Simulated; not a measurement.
{"material": "amorphous SiO₂/largely crystalline HfO₂ with an oxide layer of 75% Tm and 25% C", "family": "dipole layers between amorphous silica and largely crystalline hafnia", "design": {"dopant": "Tm", "codopant": "C", "share": 25}, "added_cations_1e14_per_cm2": {"C": 1.81, "Tm": 5.44}, "method": "Learned potentials made this structure. NEP89 quenched the two films, and PET-MAD relaxed them, and then, with every mass set to 25 u, melted the middle of the stack at 5000 K, held it at 3200 K for 4.5 ps, cooled it to 1400 K in 9 ps and then to 100 K, and relaxed it. r²SCAN in our DFT code at 500 eV (PAW, Γ point, dipole correction) then relaxed it for up to 12 steps, towards 0.12 eV/Å. Atoms tagged 0 stayed where the potentials put them, and those tagged 2 moved as one body. The undoped stacks' and crystalline oxides' values were calculated beforehand in our DFT code, with the same PAW files. A threshold shift is the vacuum step of a blank, which is the same stack with a layer of HfO₂, less this stack's. The learned potential is poor for open 4f shells, so it melted Lu in place of Tm, and only the DFT relaxation tells the two apart. There Tm is trivalent, with its 4f electrons held in the core, so their levels are left out of the gap. In trials with C alone, no chain of bonds joined the silica to the hafnia in 12 of 16 cells. The shift of such a cell is that of two separate faces with the oxide between them, and not of a bonded gate stack. About half of the carbon was free CO₂.", "check_against_measurements": "This method missed its check: for six elements, differences between mean shifts were 0.32 V off, where 0.25 was allowed and predicting no change gives 0.44. That supports a large change's direction, and not its size. The other quantities are unchecked. No measured shift was compared for C. No measured shift was compared for Tm.", "limits": "There is no silicon channel, gate metal or fixed charge, and the layer was put at the interface by hand. The potentials have no explicit long-range electrostatics. PET-MAD's energies favour large dipoles more than r²SCAN's do, so it probably exaggerates differences between layers. The slab's free faces can set its gap. The melt's height is fixed by an assumed volume for each oxide, which the added thickness mostly repeats.", "note": "This is one small glass. Its step scatters from glass to glass by 0.6 to 1.2 V, depending on the layer, so only the mean of many is a prediction. A state's shares are as our DFT code divides it among the atoms, and another division would give other shares.", "caution": "Some of these results are doubtful; see the notes after them.", "zero_of_the_shifts": "The blank only adds HfO₂ to HfO₂, which should shift nothing, yet its vacuum step lies 0.26 ± 0.05 V from that of the stack with no layer, for an unknown cause. So the zero of these shifts is unsure by about that much, and those from the blank were mostly more negative than the measured ones.", "threshold_shift_of_all_cells_V": {"mean": -0.318, "standard_error": 0.092, "cells": 124, "mean_from_the_stack_with_no_layer": -0.047}, "r2SCAN": {"vacuum_step_hafnia_less_silica_eV": -1.88, "slab_gap_eV": 4.118, "highest_filled_state_shares": {"O": 0.95, "Si": 0.04, "Hf": 0.0, "C": 0.0, "Tm": 0.01}, "lowest_empty_state_shares": {"O": 0.37, "Si": 0.0, "Hf": 0.62, "C": 0.0, "Tm": 0.01}, "threshold_shift_V": 0.103, "largest_force_left_eV_per_angstrom": 1.012, "dopants": {"C": {"effective_coordination_number": 2.93, "oxygen_bond_angstrom": 1.292, "share_of_its_oxygens_on_Si": 0.17, "share_of_its_oxygens_on_Hf": 0.17}, "Tm": {"effective_coordination_number": 5.59, "oxygen_bond_angstrom": 2.231, "share_of_its_oxygens_on_Si": 0.25, "share_of_its_oxygens_on_Hf": 0.61}}, "Si_O_Si_bridges": 43, "oxygens_on_one_Si": 10, "O_O_bonds": 0}, "structure_from_the_learned_potentials": {"cell_angstrom": [10.5, 10.5, 30.0], "elements": "O O Si O Si Si Si O O O O Si O O O O O O O Si O Si O Si O Si Si O O Si O Si O O O O O Si O O Si O Si Si O O Si O O O O Si Si O O O Si O Si O O O O O O O O Si O Si Si O O O O O Hf O O Hf Hf Hf O O Hf O O O O O Hf O O Hf Hf Hf Hf O O O O O Hf O Hf O O O Hf O O O O O O O Hf Hf Hf Hf Hf O Hf Hf O O O O O O Hf O O Hf O O O Hf O O Hf O O O C O O O Tm O Tm O O O Tm Tm Tm Tm O O O O O O C", "tags": "101011100100100101101010100100100100001110111010000001001110011101100010112121111111211222211212121111211221211222221111112121111111211112211111111111111111111111111", "positions_angstrom": [[3.793, 1.112, 10.14], [4.858, 1.587, 7.868], [6.139, 6.318, 10.408], [4.294, 5.002, 6.946], [0.797, 2.455, 11.274], [3.038, 0.162, 11.236], [3.211, 10.039, 14.242], [9.667, 4.363, 6.351], [8.791, 8.791, 8.494], [1.644, 1.051, 11.331], [9.619, 6.216, 8.014], [8.195, 3.984, 6.972], [5.009, 7.376, 10.924], [8.882, 0.385, 5.4], [7.023, 5.058, 6.616], [10.493, 2.908, 9.928], [2.601, 3.229, 6.135], [2.939, 9.093, 10.707], [8.012, 2.563, 10.804], [2.325, 1.642, 6.236], [0.648, 2.698, 15.126], [7.65, 1.052, 6.245], [3.776, 4.724, 12.668], [9.894, 7.629, 8.751], [7.16, 8.889, 13.872], [5.708, 5.776, 7.203], [1.197, 8.036, 6.475], [1.563, 6.081, 13.157], [0.794, 8.129, 8.072], [0.125, 5.529, 6.92], [7.575, 6.997, 10.628], [8.999, 10.402, 8.5], [2.305, 1.253, 7.839], [6.056, 5.08, 11.524], [0.942, 1.291, 5.493], [7.701, 0.554, 7.797], [5.988, 5.991, 8.791], [3.509, 1.893, 8.746], [7.733, 0.109, 11.902], [9.214, 6.752, 12.794], [3.523, 7.593, 10.3], [0.524, 9.231, 5.622], [8.196, 9.973, 13.333], [5.302, 5.081, 12.985], [1.596, 3.78, 11.744], [8.339, 3.732, 8.568], [2.35, 5.248, 12.079], [3.242, 3.494, 8.755], [4.696, 9.592, 7.312], [5.389, 7.23, 6.542], [7.774, 2.646, 6.193], [4.857, 0.524, 6.61], [4.173, 8.086, 7.219], [9.157, 4.949, 10.842], [3.883, 7.493, 8.713], [3.593, 0.827, 5.627], [8.995, 3.604, 10.014], [2.925, 0.731, 15.319], [9.002, 6.519, 11.254], [1.544, 5.079, 7.58], [6.196, 0.616, 5.712], [9.732, 9.472, 13.277], [3.65, 0.133, 12.737], [10.082, 7.37, 10.336], [0.556, 6.672, 5.854], [9.33, 0.421, 9.975], [2.638, 6.293, 10.788], [10.387, 0.167, 5.98], [2.803, 8.039, 6.359], [2.924, 4.26, 7.35], [8.722, 1.194, 11.256], [10.269, 0.291, 7.59], [4.887, 2.807, 21.275], [8.328, 1.095, 21.77], [5.944, 4.571, 22.777], [7.808, 4.672, 18.085], [1.67, 6.318, 23.754], [4.902, 6.311, 21.304], [2.854, 0.901, 19.891], [1.406, 6.239, 20.026], [6.287, 6.304, 18.088], [8.976, 1.068, 19.828], [5.891, 3.848, 14.058], [8.315, 8.1, 21.811], [9.355, 1.069, 23.531], [7.493, 6.399, 20.064], [9.928, 9.881, 19.087], [5.943, 1.071, 22.784], [8.141, 2.819, 23.878], [2.999, 8.069, 23.715], [6.832, 6.323, 22.158], [6.909, 9.967, 16.462], [2.868, 4.607, 19.942], [1.67, 9.815, 23.757], [3.96, 8.064, 21.892], [6.833, 2.82, 22.159], [1.43, 2.813, 19.953], [8.139, 6.313, 23.874], [5.184, 4.596, 18.446], [0.377, 8.013, 20.475], [0.634, 4.629, 16.297], [2.988, 8.138, 20.029], [9.357, 4.569, 23.519], [6.39, 2.982, 16.067], [6.388, 3.018, 18.371], [2.995, 1.067, 23.705], [10.418, 2.811, 22.815], [7.124, 6.654, 16.303], [6.833, 9.821, 22.162], [8.338, 4.606, 21.788], [2.428, 6.345, 21.888], [8.138, 9.815, 23.884], [10.417, 6.316, 22.818], [10.417, 9.815, 22.827], [5.942, 8.071, 22.785], [0.63, 4.564, 24.591], [3.898, 4.562, 21.806], [3.894, 1.065, 21.806], [5.96, 7.906, 15.029], [8.972, 4.534, 19.84], [10.381, 9.078, 17.126], [4.278, 8.927, 14.735], [9.355, 8.069, 23.527], [8.928, 8.011, 19.809], [2.997, 4.571, 23.703], [2.107, 6.493, 18.148], [0.429, 1.061, 20.597], [2.424, 9.794, 21.911], [8.752, 8.035, 17.814], [9.939, 6.14, 18.975], [3.575, 8.048, 18.097], [4.913, 9.829, 21.298], [0.63, 1.069, 24.6], [6.18, 10.115, 18.224], [5.636, 8.1, 18.785], [9.868, 2.808, 19.175], [0.427, 4.538, 20.609], [1.669, 2.816, 23.752], [0.628, 8.063, 24.599], [7.481, 9.826, 20.04], [1.412, 9.841, 20.077], [5.554, 6.419, 13.828], [7.368, 2.946, 20.154], [2.425, 2.788, 21.855], [0.043, 3.59, 15.787], [4.509, 6.656, 16.976], [5.132, 1.491, 18.253], [8.427, 0.862, 14.153], [3.109, 0.976, 17.445], [4.395, 3.926, 15.747], [8.135, 1.38, 16.073], [7.726, 1.313, 18.189], [9.249, 3.53, 15.982], [1.762, 9.464, 17.988], [9.276, 5.936, 16.786], [0.366, 7.649, 13.734], [3.157, 4.709, 17.548], [0.317, 0.682, 14.169], [10.046, 0.229, 16.18], [4.32, 9.746, 17.453], [2.163, 2.835, 18.073], [10.026, 1.79, 12.194], [1.692, 9.444, 14.015], [10.466, 7.542, 15.849], [5.515, 3.605, 15.304]]}, "structure_after_r2SCAN": {"cell_angstrom": [10.5, 10.5, 30.0], "elements": "O O Si O Si Si Si O O O O Si O O O O O O O Si O Si O Si O Si Si O O Si O Si O O O O O Si O O Si O Si Si O O Si O O O O Si Si O O O Si O Si O O O O O O O O Si O Si Si O O O O O Hf O O Hf Hf Hf O O Hf O O O O O Hf O O Hf Hf Hf Hf O O O O O Hf O Hf O O O Hf O O O O O O O Hf Hf Hf Hf Hf O Hf Hf O O O O O O Hf O O Hf O O O Hf O O Hf O O O C O O O Tm O Tm O O O Tm Tm Tm Tm O O O O O O C", "tags": "101011100100100101101010100100100100001110111010000001001110011101100010112121111111211222211212121111211221211222221111112121111111211112211111111111111111111111111", "positions_angstrom": [[3.794, 1.124, 10.135], [4.858, 1.587, 7.868], [6.081, 6.345, 10.388], [4.294, 5.002, 6.946], [0.743, 2.464, 11.226], [2.98, 0.182, 11.172], [2.994, 10.038, 14.073], [9.667, 4.363, 6.351], [8.791, 8.791, 8.494], [1.588, 1.069, 11.232], [9.619, 6.216, 8.014], [8.195, 3.984, 6.972], [4.945, 7.39, 10.921], [8.882, 0.385, 5.4], [7.023, 5.058, 6.616], [10.438, 2.916, 9.896], [2.601, 3.229, 6.135], [2.882, 9.112, 10.669], [7.974, 2.606, 10.802], [2.325, 1.642, 6.236], [0.323, 2.839, 15.0], [7.65, 1.052, 6.245], [3.657, 4.753, 12.578], [9.894, 7.629, 8.751], [6.932, 8.931, 13.685], [5.708, 5.776, 7.203], [1.197, 8.036, 6.475], [1.405, 6.091, 13.075], [0.794, 8.129, 8.072], [0.125, 5.529, 6.92], [7.51, 7.045, 10.585], [8.999, 10.402, 8.5], [2.305, 1.253, 7.839], [5.987, 5.092, 11.47], [0.942, 1.291, 5.493], [7.701, 0.554, 7.797], [5.988, 5.991, 8.791], [3.509, 1.893, 8.746], [7.632, 0.19, 11.866], [9.011, 6.759, 12.777], [3.47, 7.608, 10.28], [0.524, 9.231, 5.622], [7.95, 10.112, 13.348], [5.174, 5.126, 12.895], [1.515, 3.79, 11.704], [8.339, 3.732, 8.568], [2.234, 5.276, 12.011], [3.242, 3.494, 8.755], [4.696, 9.592, 7.312], [5.389, 7.23, 6.542], [7.774, 2.646, 6.193], [4.857, 0.524, 6.61], [4.173, 8.086, 7.219], [9.111, 4.987, 10.821], [3.883, 7.493, 8.713], [3.593, 0.827, 5.627], [8.961, 3.634, 10.014], [2.474, 0.675, 15.142], [8.915, 6.551, 11.218], [1.544, 5.079, 7.58], [6.196, 0.616, 5.712], [9.492, 9.612, 13.407], [3.592, 0.197, 12.674], [10.044, 7.394, 10.351], [0.556, 6.672, 5.854], [9.304, 0.43, 9.978], [2.548, 6.329, 10.738], [10.387, 0.167, 5.98], [2.803, 8.039, 6.359], [2.924, 4.26, 7.35], [8.666, 1.224, 11.225], [10.269, 0.291, 7.59], [4.374, 2.816, 21.046], [7.799, 1.074, 21.563], [5.412, 4.578, 22.557], [7.354, 4.61, 17.877], [1.138, 6.325, 23.534], [4.376, 6.318, 21.088], [2.326, 0.924, 19.685], [0.882, 6.229, 19.835], [5.784, 6.223, 17.938], [8.447, 1.082, 19.611], [5.726, 3.89, 13.962], [7.784, 8.104, 21.593], [8.823, 1.076, 23.312], [6.981, 6.374, 19.852], [9.439, 9.895, 18.933], [5.411, 1.078, 22.564], [7.609, 2.826, 23.658], [2.467, 8.076, 23.495], [6.3, 6.33, 21.939], [6.394, 9.572, 16.322], [2.337, 4.61, 19.728], [1.138, 9.822, 23.537], [3.442, 8.072, 21.685], [6.301, 2.827, 21.939], [0.927, 2.813, 19.722], [7.607, 6.32, 23.654], [4.718, 4.493, 18.33], [-0.13, 8.02, 20.317], [0.569, 4.856, 16.042], [2.476, 8.166, 19.846], [8.824, 4.576, 23.299], [6.101, 2.964, 15.947], [5.903, 2.95, 18.133], [2.463, 1.074, 23.485], [9.886, 2.818, 22.595], [6.715, 6.623, 16.221], [6.301, 9.828, 21.942], [7.798, 4.584, 21.567], [1.907, 6.346, 21.682], [7.606, 9.822, 23.664], [9.885, 6.324, 22.598], [9.885, 9.822, 22.607], [5.41, 8.078, 22.566], [0.098, 4.571, 24.371], [3.369, 4.566, 21.589], [3.373, 1.08, 21.599], [5.756, 8.03, 14.917], [8.464, 4.496, 19.621], [9.934, 9.212, 16.967], [4.001, 8.933, 14.65], [8.823, 8.076, 23.307], [8.456, 7.998, 19.619], [2.465, 4.578, 23.483], [1.584, 6.521, 17.991], [-0.107, 1.095, 20.413], [1.914, 9.817, 21.705], [8.359, 8.075, 17.624], [9.424, 6.148, 18.814], [3.101, 8.019, 17.934], [4.392, 9.842, 21.082], [0.097, 1.076, 24.381], [5.711, 10.03, 18.007], [5.128, 8.04, 18.631], [9.384, 2.791, 18.862], [-0.103, 4.507, 20.399], [1.137, 2.823, 23.532], [0.096, 8.07, 24.379], [6.975, 9.835, 19.819], [0.894, 9.86, 19.903], [5.389, 6.452, 13.732], [6.919, 2.843, 19.929], [1.908, 2.797, 21.642], [-0.125, 3.902, 15.548], [3.997, 6.533, 16.908], [4.673, 1.419, 18.074], [7.993, 0.997, 14.19], [2.646, 0.972, 17.314], [4.113, 3.908, 15.556], [8.155, 1.915, 15.969], [7.316, 1.244, 17.845], [9.051, 4.051, 15.685], [1.286, 9.485, 17.829], [8.848, 6.114, 16.615], [0.178, 7.697, 13.596], [2.668, 4.736, 17.325], [0.263, 0.739, 14.092], [9.838, 0.439, 16.083], [3.812, 9.72, 17.306], [1.666, 2.84, 17.854], [9.98, 1.798, 12.176], [1.524, 9.443, 13.663], [10.088, 7.705, 15.689], [5.251, 3.61, 15.155]]}, "notes_on_the_results": {"known_limit": "Where our DFT code holds a lanthanide's 4f shell in the core, it uses pslibrary's PAW files with an added f projector. That projector was set by agreement with VASP, so a repeat in VASP isn't wholly independent. "}, "run_times": ["melt and quench of 2 cells with the learned potential PET-MAD, 64 runs (165 atoms): 2,733 to 6,020 s each on 4 vCPUs (AMD EPYC).", "r²SCAN relaxation in our DFT code, 126 runs (165 atoms): 150 to 1,183 s each on 16 vCPUs (AMD EPYC, Intel Xeon).", "HSE06 single point in our DFT code, 4 runs (165 atoms): 540 to 1,807 s each on 16 vCPUs (AMD EPYC, Intel Xeon)."]}